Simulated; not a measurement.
{"formula": "Mg(IO3)2", "space_group": "P2_1", "property": "orbital make-up of the electronic states", "method": {"name": "r²SCAN, with Löwdin's projections of the states", "program": "our DFT code", "known_error": "In our tests on 61 crystals, our DFT code and VASP agreed within 0.05 eV on a centre and 1 point on a share nine times in ten, but another choice of orbitals often changes a share by 10 to 60% of itself, and typically moves a centre by 0.1 eV, or by 0.3 for an early metal's d and 0.7 for a metal's p."}, "notes": ["Our DFT code projects the states on free atoms' orbitals, made orthogonal by Löwdin's method, and our own script averages over energy, so counts and shares are approximate.", "A shell's centre is the mean energy of the middle 80% of its filled states, over all its element's atoms, and its marks are the means around their 10% and 90% points. Its count includes its share of the bonds, so a formally empty shell has one too.", "What a shell has below the lowest energy that is counted, as in the 2s bands of N, O and F, is left out, so its count can be short.", "Energies are from the valence-band top, and states are counted down to −12 eV. A shell may have gaps between its marks, so its centre is a mean and needn't be a level. Weight in a distant band can pull a mark far out, and the centre too.", "The shares of the highest filled and the lowest empty state are means over any states that are degenerate with them. Those within 0.3 eV can differ, since a flatter band nearby can outweigh that state.", "The rest of the states lies in shells that aren't named, such as most elements' outer s, or in no orbital, as between the atoms. Most metals' empty p shells aren't projected on, so their neighbours' counts and shares take in part of that weight.", "These states are calculated without spin–orbit coupling, which would split I 5p.", "The remaining notes are on the crystal's structure and ground state.", "The gap in r²SCAN is typically 20 to 30% too narrow, by our tests."], "caution": "The crystal's structure or ground state is in some doubt; see the notes after the results.", "structure": {"cell": {"a": 5.506, "b": 5.161, "c": 9.457, "beta": 90.33}, "sites": [["Mg", "2a", 0.2325, 0, 0.2455], ["I", "2a", 0.2622, 0.5734, 0.5669], ["I", "2a", 0.2697, 0.0924, 0.8994], ["O", "2a", 0.0127, 0.2331, 0.3731], ["O", "2a", 0.089, 0.2875, 0.7786], ["O", "2a", 0.1567, 0.2143, 0.0662], ["O", "2a", 0.3322, 0.7843, 0.4195], ["O", "2a", 0.4494, 0.7764, 0.1073], ["O", "2a", 0.4712, 0.7216, 0.6925]], "relaxed_in": "r²SCAN", "starting_structure": "a calculated one from the Materials Project"}, "values": {"filled_shells": {"I 5p": {"electrons_per_atom": 2.2, "centre_eV": -4.89, "lower_mark_eV": -6.9, "upper_mark_eV": -2.1}, "O 2p": {"electrons_per_atom": 5.0, "centre_eV": -2.16, "lower_mark_eV": -5.4, "upper_mark_eV": -0.5}}, "shares_within_0.3_eV_of_the_valence_band_top_percent": {"O 2p": 85, "I 5p": 6, "the rest": 10}, "shares_within_0.3_eV_of_the_conduction_band_bottom_percent": {"I 5p": 56, "O 2p": 28, "the rest": 15}, "shares_of_the_highest_filled_state_percent": {"O 2p": 84, "I 5p": 6, "the rest": 10}, "shares_of_the_lowest_empty_state_percent": {"I 5p": 56, "O 2p": 28, "the rest": 16}}, "ground_state": {"method": "r²SCAN", "program": "our DFT code", "energy_above_hull_meV_per_atom": 0, "magnetic_order": "none"}, "notes_on_the_results": {"notes": ["The remaining notes are on the crystal's structure and ground state.", "Only estimates put some other structures of this formula higher, so one may still be lower. They rest on stored DFT results in our DFT code's r²SCAN+rVV10, shifted by a fit to the scale of our DFT code's r²SCAN. Only the shift depends on structures that a learned potential relaxed."]}, "run_times": {"this_property": ["Our DFT code, r²SCAN single point with density of states (18 atoms, 75 k-points, 660-point k-mesh for the density of states): 54 s on 16 vCPUs (AMD EPYC)."]}}